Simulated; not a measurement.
{"formula": "Ca2Ag3Al2", "space_group": "C2/m", "property": "orbital make-up of the electronic states", "method": {"name": "r²SCAN, with Löwdin's projections of the states", "program": "our DFT code", "known_error": "In our tests on 61 crystals, our DFT code and VASP agreed within 0.05 eV on a centre and 1 point on a share nine times in ten, but another choice of orbitals often changes a share by 10 to 60% of itself, and typically moves a centre by 0.1 eV, or by 0.3 for an early metal's d and 0.7 for a metal's p."}, "notes": ["Our DFT code projects the states on free atoms' orbitals, made orthogonal by Löwdin's method, and our own script averages over energy, so counts and shares are approximate.", "A shell's centre is the mean energy of the middle 80% of its filled states, over all its element's atoms, and its marks are the means around their 10% and 90% points. Its count includes its share of the bonds, so a formally empty shell has one too.", "Energies are from the Fermi level, and states are counted down to −12 eV, or −17 for Al 3p. A shell may have gaps between its marks, so its centre is a mean and needn't be a level. Weight in a distant band can pull a mark far out, and the centre too.", "Densities of states are of both spins, and are converged to about 5%, except beside narrow peaks and in dips. Those at the Fermi level are averaged over about 0.1 eV, so beside a steep edge they take in its tail.", "The rest of the states lies in shells that aren't named, such as most elements' outer s, or in no orbital, as between the atoms. Most metals' empty p shells aren't projected on, so their neighbours' counts and shares take in part of that weight.", "The empty d shell of Ca is projected on for the shares, and not for the counts.", "The d shell of Ca is wide enough to take in part of the neighbours' states, so its weight at the Fermi level can be too high."], "values": {"filled_shells": {"Ag 4d": {"electrons_per_atom": 9.8, "centre_eV": -5.22, "lower_mark_eV": -6.1, "upper_mark_eV": -4.4}, "Al 3p": {"electrons_per_atom": 3.0, "centre_eV": -2.23, "lower_mark_eV": -5.8, "upper_mark_eV": -0.3}}, "states_at_the_fermi_level_per_eV_per_atom": 0.43, "mean_states_per_eV_per_atom_in_ranges_from_the_fermi_level": {"−1.5 to 0 eV": 0.44, "−0.3 to 0 eV": 0.5, "0 to 0.3 eV": 0.43, "0 to 1.5 eV": 0.43}, "shares_at_the_fermi_level_percent": {"Al 3p": 48, "Ca 3d": 28, "Ag 4d": 5, "the rest": 19}, "states_at_the_fermi_level_per_eV_per_atom_of_its_element": {"Ca 3d": 0.42, "Ag 4d": 0.055, "Al 3p": 0.73}}, "structure": {"cell": {"a": 10.956, "b": 4.34, "c": 7.242, "beta": 116.44}, "sites": [["Ca", "4i", 0.3574, 0, 0.24], ["Ag", "2a", 0, 0, 0], ["Ag", "4i", 0.1367, 0, 0.4358], ["Al", "4i", 0.3673, 0, 0.7907]], "relaxed_in": "r²SCAN", "starting_structure": "a calculated one from the Alexandria database"}, "ground_state": {"method": "r²SCAN", "program": "our DFT code", "energy_above_hull_meV_per_atom": 64, "magnetic_order": "none"}, "notes_on_the_results": {"notes": ["Within 1.5 eV of the Fermi level the density of states, per eV and atom and averaged over about 0.1 eV, is highest (0.54) at −0.30 eV. Within 1.5 eV of the Fermi level it is lowest (0.37) at +1.30 eV."]}, "run_times": {"this_property": ["Our DFT code, r²SCAN single point with density of states, 2 runs (7 atoms, 10×10×10 k-mesh, 18×18×18 k-mesh for the density of states): 51 to 54 s each on 16 vCPUs (AMD EPYC).", "Of these, the runs added for the analysis of the shells (methods run: r²SCAN) used 14 vCPU-minutes.", "Of these, the runs added for the analysis of the Fermi level (methods run: r²SCAN) used 14 vCPU-minutes.", "A calculation may also rest on runs that weren't added for it."]}}